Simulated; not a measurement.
{"formula": "PrGdH2Br4", "space_group": "P-6m2", "property": "relaxed structure and formation energy", "method": {"name": "r²SCAN+rVV10", "program": "our DFT code", "known_error": "On layered crystals in our tests, it missed measured formation enthalpies by 0.08 eV per atom and volumes by 1.9% on average. Its competing phases and elements may have used any of our builds. Put on one zero, their energies agreed within 0.13 meV per atom in nine of ten, but about one magnetic run in fifty ended in another state."}, "notes": ["A learned potential took the relaxation's first steps, and DFT finished it. No distortion of lower symmetry was looked for, except any that an order of spins or orbitals brings, so the crystal may be unstable against one.", "The hull is built from a list of measured and predicted phases of these elements, in the same method. Most of those were relaxed by a learned potential and then loosely by DFT, which in a few left the potential's cell as it was.", "The formation energy leaves out zero-point energy, which matters with so much hydrogen.", "A label such as H1 counts that element's sites, in the structure's order.", "Our list of phases has no other structure of this formula, so none was compared.", "Pr is calculated as trivalent, with its 4f electrons held in the core, so their moment and levels are left out. Its PAW file is pslibrary's, regenerated with an added f projector that was set by agreement with VASP.", "Holding 4f in the core leaves false steps in formation energy from one lanthanide to the next. The energy above the hull mostly cancels these steps. A frozen 4f shell overstates the lanthanides' contraction. In our r²SCAN tests against measured cells, insulators' volumes were typically 2% too large with Pr or Nd and 1 to 2% too small with Dy to Tm, against 0.5% too large with Y, La or Lu.", "Its gap is called direct or indirect in the zone of the magnetic cell, which is 4 times as large as the crystal's primitive cell and folds its bands.", "The gap in r²SCAN+rVV10 is usually too narrow, but the 4f levels that are left out, above all Pr's and Tb's, can really lie inside a wide gap, and make the real one narrower still.", "r²SCAN+rVV10 can choose the wrong magnetic order, or give one to a crystal that really has none."], "values": {"formation_energy_eV_per_atom": -1.743, "energy_above_hull_meV_per_atom": 6, "band_gap_eV": 3.26, "gap_is_direct": false, "least_direct_gap_eV": 3.27, "density_g_per_cm3": 5.46, "volume_Å3_per_atom": 23.56, "magnetic_order_without_the_4f_moments_of_Pr": "antiferromagnetic", "kind_of_order_is_decided_in_this_method": true, "net_moment_without_the_4f_moments_of_Pr_μB_per_formula_unit": 0.0, "dimensions_of_bonding": 2, "is_polar": false, "nearest_neighbours_Å": {"Gd–H": 2.28, "Pr–H": 2.28, "Gd–Br": 2.96, "Pr–Br": 3.02}, "neighbours": {"Pr": "3 H at 2.28 Å and 6 Br at 3.02 Å", "Gd": "3 H at 2.28 Å and 6 Br at 2.96 Å", "H1": "3 Pr at 2.28 Å", "H2": "3 Gd at 2.28 Å", "Br1": "3 Gd at 2.96 Å", "Br2": "3 Pr at 3.02 Å"}, "shortest_distances_of_other_pairs_Å": {"Pr–Pr": 3.94, "Gd–Gd": 3.94}, "lowest_mixture_of_other_formulas": [{"formula": "GdHBr2", "space_group": "P6_3/mmc", "share_of_atoms": 0.5, "formation_energy_eV_per_atom": -1.738, "structure_is_by_analogy": true}, {"formula": "PrHBr2", "space_group": "P6_3/mmc", "share_of_atoms": 0.5, "formation_energy_eV_per_atom": -1.762, "structure_is_by_analogy": true}], "energy_above_that_mixture_meV_per_atom": 6}, "structure": {"cell": {"a": 3.943, "c": 14.003}, "sites": [["Pr", "1a", 0, 0, 0], ["Gd", "1b", 0, 0, 0.5], ["H", "1c", "1/3", "2/3", 0], ["H", "1f", "2/3", "1/3", 0.5], ["Br", "2h", "1/3", "2/3", 0.3649], ["Br", "2i", "2/3", "1/3", 0.1418]], "relaxed_in": "r²SCAN+rVV10", "before_relaxation": {"source": "a calculated one from the Open Quantum Materials Database", "space_group": "P-6m2", "cell": {"a": 3.963, "c": 14.93}, "sites": [["Pr", "1a", 0, 0, 0], ["Gd", "1b", 0, 0, 0.5], ["H", "1c", "1/3", "2/3", 0], ["H", "1f", "2/3", "1/3", 0.5], ["Br", "2h", "1/3", "2/3", 0.3729], ["Br", "2i", "2/3", "1/3", 0.1331]]}}, "notes_on_the_results": {"notes": ["Through its 3 H and 6 Br, Pr shares faces with 6 Pr. Through its 3 H and 6 Br, Gd shares faces with 6 Gd.", "The strongest bonds, judged by their lengths, form layers, and the shortest contact between those is Br–Br at 3.87 Å.", "The formation energy is relative to double hcp Pr, ferromagnetic hcp Gd, H₂ molecules and solid Br₂."]}, "run_times": {"relaxation_and_ground_state": ["The learned potential PET-OMat, first guess at the structure, which DFT may not use (8 atoms): 7 s on 4 vCPUs (AMD EPYC).", "Our DFT code, r²SCAN+rVV10 single point, 6 runs (spin-polarised): from 16 s (8 atoms, 72 k-points, light settings) to 44 s (16 atoms, 36 k-points, light settings) on 4 vCPUs (Intel Xeon), summing to 2.7 min.", "Our DFT code, r²SCAN+rVV10 single point (32 atoms, 24 k-points, spin-polarised, light settings): 20 s on 16 vCPUs (Intel Xeon).", "Our DFT code, r²SCAN+rVV10 relaxation, 2 runs (8 atoms, 72 k-points, spin-polarised): 20 s (2 steps) and 52 s (7 steps) on 4 vCPUs (Intel Xeon).", "Our DFT code, r²SCAN+rVV10 relaxation, 4 runs (spin-polarised, 2 steps): from 8 s (8 atoms, 576 k-points) to 2.3 min (32 atoms, 144 k-points) on 16 vCPUs, summing to 3.4 min.", "Our DFT code, r²SCAN+rVV10 single point with band energies, 2 runs (32 atoms, 144 k-points, spin-polarised): 3.0 min (bands at 40 k-points) and 3.0 min (bands at 16 k-points) on 16 vCPUs (Intel Xeon).", "Together these used 2.9 vCPU-hours."]}}